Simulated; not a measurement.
{"formula": "TlAlSe2", "space_group": "I4/mcm", "property": "orbital make-up of the electronic states", "method": {"name": "r²SCAN+rVV10, with Löwdin's projections of the states", "program": "our DFT code", "known_error": "In our tests on 61 crystals, our DFT code and VASP agreed within 0.05 eV on a centre and 1 point on a share nine times in ten, but another choice of orbitals often changes a share by 10 to 60% of itself, and typically moves a centre by 0.1 eV, or by 0.3 for an early metal's d and 0.7 for a metal's p."}, "notes": ["Our DFT code projects the states on free atoms' orbitals, made orthogonal by Löwdin's method, and our own script averages over energy, so counts and shares are approximate.", "A shell's centre is the mean energy of the middle 80% of its filled states, over all its element's atoms, and its marks are the means around their 10% and 90% points. Its count includes its share of the bonds, so a formally empty shell has one too.", "Energies are from the valence-band top, and states are counted down to −17 eV. A shell may have gaps between its marks, so its centre is a mean and needn't be a level. Weight in a distant band can pull a mark far out, and the centre too.", "The shares of the highest filled and the lowest empty state are means over any states that are degenerate with them. Those within 0.3 eV can differ, since a flatter band nearby can outweigh that state.", "The rest of the states lies in shells that aren't named, such as most elements' outer s, or in no orbital, as between the atoms.", "These states are calculated without spin–orbit coupling, which would split Se 4p and Tl 6p.", "The remaining notes are on the crystal's structure and ground state.", "The measured crystal that matches it was made under high pressure, and may be only metastable at normal pressure.", "Without spin–orbit coupling, a narrow gap in r²SCAN+rVV10 of a compound of Sb, Te, Hg or Tl can be too wide as well as too narrow.", "With spin–orbit coupling a gap in r²SCAN+rVV10 is usually too narrow, so it needn't be nearer the real one than the gap without."], "values": {"filled_shells": {"Tl 6s": {"electrons_per_atom": 1.8, "centre_eV": -4.45, "lower_mark_eV": -6.4, "upper_mark_eV": -1.0}, "Tl 6p": {"electrons_per_atom": 1.0, "centre_eV": null, "lower_mark_eV": null, "upper_mark_eV": -1.4}, "Al 3p": {"electrons_per_atom": 1.6, "centre_eV": null, "lower_mark_eV": null, "upper_mark_eV": -1.7}, "Se 4p": {"electrons_per_atom": 4.6, "centre_eV": -2.25, "lower_mark_eV": -5.0, "upper_mark_eV": -0.8}}, "shares_within_0.3_eV_of_the_valence_band_top_percent": {"Se 4p": 72, "Tl 6s": 24, "Tl 6p": 1, "the rest": 2}, "shares_within_0.3_eV_of_the_conduction_band_bottom_percent": {"Tl 6p": 75, "Se 4p": 5, "Al 3p": 4, "Tl 6s": 1, "the rest": 14}, "shares_of_the_highest_filled_state_percent": {"Se 4p": 73, "Tl 6s": 25, "the rest": 2}, "shares_of_the_lowest_empty_state_percent": {"Tl 6p": 79, "Al 3p": 4, "Se 4p": 2, "the rest": 14}}, "structure": {"cell": {"a": 8.073, "c": 6.348}, "sites": [["Tl", "4a", 0, 0, 0.25], ["Al", "4b", 0, 0.5, 0.25], ["Se", "8h", 0.1593, 0.6593, 0]], "relaxed_in": "r²SCAN+rVV10", "starting_structure": "a calculated one from the Materials Project"}, "ground_state": {"method": "r²SCAN+rVV10", "program": "our DFT code", "energy_above_hull_meV_per_atom": 0, "magnetic_order": "none"}, "notes_on_the_results": {"notes": ["Part of Tl 6p lies far down, among the s bands, which pull its lower mark down to −12.5 eV, and can pull its centre too, which comes out at −4.30 eV, so neither is given as a value.", "Part of Al 3p lies far down, among the s bands, which pull its lower mark down to −12.8 eV, and can pull its centre too, which comes out at −5.83 eV, so neither is given as a value."]}, "run_times": {"this_property": ["Our DFT code, r²SCAN+rVV10 single point with density of states (8 atoms, 6×6×6 k-mesh, 11×11×11 k-mesh for the density of states): 12 s on 16 vCPUs (AMD EPYC)."]}}